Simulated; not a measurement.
{"material": "monolayer GaTe on In(001)", "family": "contacts to monolayer semiconductors", "design": {"channel": "GaTe", "contact": "In", "face": "(001)"}, "system": "monolayer GaTe on In(001)", "channel": "GaTe", "contact": "In", "contact_structure": "body-centred tetragonal", "contact_face": "(001)", "method": "One unstrained sheet on a slab of the contact, relaxed in r²SCAN+rVV10 by our DFT code, with 0.1 eV of Gaussian smearing, from a structure that the learned potential PET-MAD had chosen and relaxed. The free sheet's HSE06 band edges, with spin–orbit shifts from r²SCAN in VASP, are placed by the electrostatic potential at the sheet's innermost atoms. The values are the cells' weighted mean.", "check_against_measurements": {"summary": "Against published spectra of 18 monolayers on clean conductors (such as those of Bruix et al.), hole barriers were 0.20 eV off (root mean square, and 0.64 at worst), and the change from one channel to another 0.13 eV off, while three monolayer transistors' electron barriers (Xing et al. and Liu et al.) were 0.16 to 0.63 eV under the calculated ones. The change from one contact to another is much less sure: in those spectra it was 0.23 eV off, no better than predicting no change (0.20), and in devices, mostly of thicker flakes that were calculated as one sheet, it was 0.34 eV off against 0.42, a gain that rests on one laboratory's series, with only 5 of 14 large calculated changes measured at half their size or more. One more measured contact gave no result, as its relaxation didn't settle. A later comparison, with one spectrum each of MoSSe, WSSe, PtTe₂, phosphorene, arsenene and PbI₂ (such as that of Sakano et al.), was worse: their hole barriers were 0.38 eV off (0.73 for phosphorene), and a change of channel 0.41 eV, against 0.73 for predicting none. Beyond those, only the dichalcogenides of Mo and W, PtSe₂, InSe and GaSe were compared. The other properties, the metallic compounds and most of the other contacts weren't.", "properties": {"electron barrier": {"bar": "missed, with an error of 0.23 eV in a change of contact in spectra, against 0.20 for predicting no change, though it met the bar in devices and, over all the spectra, for a change of channel", "least_change_taken_as_resolved": "0.45 eV"}, "hole barrier": {"bar": "missed, with an error of 0.23 eV in a change of contact in spectra, against 0.20 for predicting no change, though it met the bar in devices and, over all the spectra, for a change of channel", "least_change_taken_as_resolved": "0.45 eV"}}, "failed": {"a barrier's change between two contacts, against spectra": "an error in a change of 0.23 eV, against a bar of 0.40 and 0.20 for predicting no change, though it beat that against devices"}}, "limits": "This is an ideal, clean and static contact to an undoped sheet, unlike a metal that is evaporated straight onto one. The free sheet's edges are moved rigidly, which leaves out the contact's screening of the gap and the mixing of their states. Barriers read from transistors can be far lower. Only pure Fe, Co and Ni have spin, and no charge density wave is looked for, though a contact's free top layer can relax into one. The sheet can shift one thin slab's work function by up to about 0.3 eV.", "definitions": "The electron barrier is the sheet's conduction edge less the Fermi level, and the hole barrier the Fermi level less its valence edge. The spacing is between the two facing planes of atoms. The work of separation parts the two without letting either relax.", "free_sheet": {"structure": "GaSe type", "lattice_A": [4.064, 4.064], "ionisation_energy_eV": 5.626, "electron_affinity_eV": 3.504}, "values": {"electron_barrier_eV": 0.477, "hole_barrier_eV": 1.646, "work_function_of_slab_underside_eV": 4.037, "vacuum_level_change_on_adding_sheet_eV": -0.047, "rigid_work_of_separation_J_per_m2": 0.308, "spacing_between_outer_planes_A": 3.459}, "cells": [{"contact_thickness": "4 planes", "contact_strains": [0.021, -0.0114], "area_A2": 228.84, "weight": 0.5, "values": {"electron_barrier_eV": 0.468, "hole_barrier_eV": 1.654, "work_function_of_slab_underside_eV": 4.03, "vacuum_level_change_on_adding_sheet_eV": -0.047, "rigid_work_of_separation_J_per_m2": 0.298, "spacing_between_outer_planes_A": 3.481}, "largest_force_eV_per_A": 0.013, "structure_from_learned_potential": {"cell_A": [[-4.064, 14.078, 0.0], [-16.255, 0.0, 0.0], [0.0, 0.0, 29.801]], "symbols": ["Ga", "Ga", "Te", "Te", "Ga", "Ga", "Te", "Te", "Ga", "Ga", "Te", "Te", "Ga", "Ga", "Te", "Te", "Ga", "Ga", "Te", "Te", "Ga", "Ga", "Te", "Te", "Ga", "Ga", "Te", "Te", "Ga", "Ga", "Te", "Te", "Ga", "Ga", "Te", "Te", "Ga", "Ga", "Te", "Te", "Ga", "Ga", "Te", "Te", "Ga", "Ga", "Te", "Te", "Ga", "Ga", "Te", "Te", "Ga", "Ga", "Te", "Te", "Ga", "Ga", "Te", "Te", "Ga", "Ga", "Te", "Te", "In", "In", "In", "In", "In", "In", "In", "In", "In", "In", "In", "In", "In", "In", "In", "In", "In", "In", "In", "In", "In", "In", "In", "In", "In", "In", "In", "In", "In", "In", "In", "In", "In", "In", "In", "In", "In", "In", "In", "In", "In", "In", "In", "In", "In", "In", "In", "In", "In", "In", "In", "In", "In", "In", "In", "In", "In", "In", "In", "In", "In", "In", "In", "In", "In", "In", "In", "In", "In", "In", "In", "In", "In", "In", "In", "In", "In", "In", "In", "In", "In", "In", "In", "In", "In", "In", "In", "In"], "positions_A": [[-29.6, 7.661, 21.521], [-29.594, 7.664, 19.093], [-29.602, 10.004, 22.792], [-29.597, 10.006, 17.8], [-31.632, 11.181, 21.524], [-31.623, 11.184, 19.096], [-31.633, 13.523, 22.797], [-31.633, 13.525, 17.799], [-33.666, 14.695, 21.53], [-33.664, 14.692, 19.103], [-33.665, 17.043, 22.794], [-33.669, 17.041, 17.822], [-35.702, 18.213, 21.532], [-35.713, 18.206, 19.106], [-35.695, 20.563, 22.791], [-35.701, 20.559, 17.833], [-25.536, 7.658, 21.526], [-25.523, 7.66, 19.097], [-25.54, 10.001, 22.796], [-25.533, 9.999, 17.791], [-27.569, 11.175, 21.525], [-27.561, 11.174, 19.095], [-27.568, 13.521, 22.792], [-27.566, 13.519, 17.801], [-29.602, 14.693, 21.526], [-29.601, 14.691, 19.098], [-29.598, 17.041, 22.791], [-29.599, 17.038, 17.81], [-31.631, 18.215, 21.527], [-31.631, 18.215, 19.1], [-31.633, 20.563, 22.79], [-31.627, 20.561, 17.813], [-21.476, 7.654, 21.533], [-21.483, 7.643, 19.105], [-21.475, 10.001, 22.797], [-21.477, 9.992, 17.816], [-23.508, 11.174, 21.531], [-23.514, 11.165, 19.103], [-23.507, 13.522, 22.794], [-23.504, 13.512, 17.809], [-25.537, 14.694, 21.524], [-25.538, 14.69, 19.095], [-25.54, 17.04, 22.793], [-25.534, 17.034, 17.798], [-27.568, 18.215, 21.52], [-27.562, 18.216, 19.092], [-27.572, 20.557, 22.796], [-27.567, 20.557, 17.789], [-17.415, 7.656, 21.534], [-17.429, 7.647, 19.109], [-17.409, 10.006, 22.791], [-17.412, 10.0, 17.833], [-19.446, 11.178, 21.53], [-19.454, 11.171, 19.104], [-19.444, 13.524, 22.796], [-19.443, 13.519, 17.816], [-21.477, 14.698, 21.528], [-21.48, 14.693, 19.1], [-21.477, 17.041, 22.8], [-21.478, 17.036, 17.801], [-23.508, 18.214, 21.53], [-23.51, 18.206, 19.102], [-23.508, 20.558, 22.8], [-23.511, 20.552, 17.808], [-0.005, -0.003, 14.422], [-2.009, 7.028, 14.415], [-2.578, 3.83, 14.402], [-3.132, 0.655, 14.439], [-4.601, 10.88, 14.421], [-5.161, 7.668, 14.398], [-5.709, 4.489, 14.434], [-6.268, 1.271, 14.418], [-7.748, 11.509, 14.406], [-8.293, 8.309, 14.424], [-8.849, 5.108, 14.425], [-9.399, 1.885, 14.423], [-10.879, 12.129, 14.425], [-11.429, 8.946, 14.436], [-12.0, 5.736, 14.428], [-12.521, 2.533, 14.431], [-14.002, 12.776, 14.429], [-14.587, 9.578, 14.424], [-15.126, 6.383, 14.422], [-15.672, 3.181, 14.409], [-17.167, 13.419, 14.413], [-17.726, 10.232, 14.416], [-19.026, 12.158, 11.911], [-16.994, 5.119, 11.911], [-1.293, 1.92, 11.911], [-5.911, 12.798, 11.911], [-3.325, 8.958, 11.911], [-3.879, 5.759, 11.911], [-4.433, 2.56, 11.911], [-9.051, 13.438, 11.911], [-6.465, 9.598, 11.911], [-7.019, 6.399, 11.911], [-7.574, 3.199, 11.911], [-8.128, 0.0, 11.911], [-9.606, 10.238, 11.911], [-10.16, 7.039, 11.911], [-10.714, 3.839, 11.911], [-11.268, 0.64, 11.911], [-12.746, 10.878, 11.911], [-13.3, 7.679, 11.911], [-13.854, 4.479, 11.911], [-14.408, 1.28, 11.911], [-15.886, 11.518, 11.911], [-16.44, 8.319, 11.911], [-17.733, 10.238, 9.474], [-15.701, 3.2, 9.474], [0.0, 0.0, 9.474], [-4.618, 10.878, 9.474], [-2.032, 7.039, 9.474], [-2.586, 3.839, 9.474], [-3.14, 0.64, 9.474], [-7.758, 11.518, 9.474], [-5.172, 7.679, 9.474], [-5.726, 4.479, 9.474], [-6.28, 1.28, 9.474], [-10.898, 12.158, 9.474], [-8.312, 8.319, 9.474], [-8.867, 5.119, 9.474], [-9.421, 1.92, 9.474], [-14.039, 12.798, 9.474], [-11.453, 8.958, 9.474], [-12.007, 5.759, 9.474], [-12.561, 2.56, 9.474], [-17.179, 13.438, 9.474], [-14.593, 9.598, 9.474], [-15.147, 6.399, 9.474], [-16.44, 8.319, 7.0], [-14.408, 1.28, 7.0], [-19.026, 12.158, 7.0], [-3.325, 8.958, 7.0], [-16.994, 5.119, 7.0], [-1.293, 1.92, 7.0], [-5.911, 12.798, 7.0], [-6.465, 9.598, 7.0], [-3.879, 5.759, 7.0], [-4.433, 2.56, 7.0], [-9.051, 13.438, 7.0], [-9.606, 10.238, 7.0], [-7.019, 6.399, 7.0], [-7.574, 3.2, 7.0], [-8.128, 0.0, 7.0], [-12.746, 10.878, 7.0], [-10.16, 7.039, 7.0], [-10.714, 3.839, 7.0], [-11.268, 0.64, 7.0], [-15.886, 11.518, 7.0], [-13.3, 7.679, 7.0], [-13.854, 4.479, 7.0]]}, "structure_after_dft": {"cell_A": [[-4.064, 14.078, 0.0], [-16.255, 0.0, 0.0], [0.0, 0.0, 29.801]], "symbols": ["Ga", "Ga", "Te", "Te", "Ga", "Ga", "Te", "Te", "Ga", "Ga", "Te", "Te", "Ga", "Ga", "Te", "Te", "Ga", "Ga", "Te", "Te", "Ga", "Ga", "Te", "Te", "Ga", "Ga", "Te", "Te", "Ga", "Ga", "Te", "Te", "Ga", "Ga", "Te", "Te", "Ga", "Ga", "Te", "Te", "Ga", "Ga", "Te", "Te", "Ga", "Ga", "Te", "Te", "Ga", "Ga", "Te", "Te", "Ga", "Ga", "Te", "Te", "Ga", "Ga", "Te", "Te", "Ga", "Ga", "Te", "Te", "In", "In", "In", "In", "In", "In", "In", "In", "In", "In", "In", "In", "In", "In", "In", "In", "In", "In", "In", "In", "In", "In", "In", "In", "In", "In", "In", "In", "In", "In", "In", "In", "In", "In", "In", "In", "In", "In", "In", "In", "In", "In", "In", "In", "In", "In", "In", "In", "In", "In", "In", "In", "In", "In", "In", "In", "In", "In", "In", "In", "In", "In", "In", "In", "In", "In", "In", "In", "In", "In", "In", "In", "In", "In", "In", "In", "In", "In", "In", "In", "In", "In", "In", "In", "In", "In", "In", "In"], "positions_A": [[-29.602, 7.658, 21.567], [-29.598, 7.665, 19.138], [-29.6, 10.004, 22.824], [-29.605, 10.005, 17.856], [-31.632, 11.177, 21.568], [-31.625, 11.183, 19.138], [-31.633, 13.521, 22.83], [-31.64, 13.523, 17.856], [-33.667, 14.691, 21.573], [-33.666, 14.689, 19.143], [-33.665, 17.039, 22.831], [-33.675, 17.038, 17.876], [-35.704, 18.206, 21.58], [-35.713, 18.198, 19.151], [-35.697, 20.558, 22.827], [-35.706, 20.555, 17.898], [-25.535, 7.655, 21.551], [-25.526, 7.66, 19.118], [-25.543, 9.995, 22.822], [-25.543, 10.002, 17.835], [-27.569, 11.172, 21.556], [-27.565, 11.176, 19.125], [-27.571, 13.518, 22.818], [-27.577, 13.521, 17.849], [-29.604, 14.69, 21.561], [-29.606, 14.692, 19.13], [-29.599, 17.04, 22.813], [-29.607, 17.042, 17.863], [-31.636, 18.212, 21.564], [-31.638, 18.216, 19.135], [-31.63, 20.561, 22.816], [-31.638, 20.562, 17.864], [-21.478, 7.646, 21.565], [-21.485, 7.639, 19.134], [-21.482, 9.993, 22.825], [-21.479, 9.992, 17.869], [-23.512, 11.166, 21.561], [-23.52, 11.162, 19.13], [-23.512, 13.514, 22.817], [-23.506, 13.513, 17.863], [-25.541, 14.689, 21.554], [-25.544, 14.691, 19.123], [-25.543, 17.034, 22.816], [-25.535, 17.035, 17.846], [-27.568, 18.212, 21.549], [-27.563, 18.218, 19.118], [-27.576, 20.553, 22.82], [-27.57, 20.558, 17.833], [-17.419, 7.648, 21.58], [-17.433, 7.642, 19.153], [-17.41, 10.001, 22.826], [-17.415, 9.996, 17.896], [-19.449, 11.171, 21.575], [-19.458, 11.17, 19.147], [-19.446, 13.519, 22.83], [-19.443, 13.514, 17.872], [-21.477, 14.691, 21.567], [-21.478, 14.69, 19.137], [-21.482, 17.033, 22.835], [-21.477, 17.032, 17.857], [-23.508, 18.208, 21.565], [-23.509, 18.203, 19.134], [-23.515, 20.55, 22.833], [-23.512, 20.55, 17.861], [-0.023, 0.029, 14.384], [-2.006, 7.053, 14.376], [-2.595, 3.868, 14.374], [-3.154, 0.683, 14.389], [-4.611, 10.914, 14.387], [-5.159, 7.697, 14.371], [-5.739, 4.508, 14.384], [-6.284, 1.28, 14.376], [-7.743, 11.526, 14.373], [-8.304, 8.315, 14.379], [-8.879, 5.109, 14.376], [-9.409, 1.875, 14.386], [-10.875, 12.123, 14.381], [-11.452, 8.93, 14.379], [-12.015, 5.72, 14.385], [-12.53, 2.52, 14.388], [-14.014, 12.755, 14.38], [-14.612, 9.574, 14.376], [-15.132, 6.382, 14.4], [-15.683, 3.198, 14.371], [-17.183, 13.423, 14.372], [-17.747, 10.247, 14.398], [-19.026, 12.158, 11.884], [-16.994, 5.119, 11.884], [-1.293, 1.92, 11.884], [-5.911, 12.798, 11.884], [-3.325, 8.958, 11.884], [-3.879, 5.759, 11.884], [-4.433, 2.56, 11.884], [-9.051, 13.438, 11.884], [-6.465, 9.598, 11.884], [-7.019, 6.399, 11.884], [-7.574, 3.199, 11.884], [-8.128, 0.0, 11.884], [-9.606, 10.238, 11.884], [-10.16, 7.039, 11.884], [-10.714, 3.839, 11.884], [-11.268, 0.64, 11.884], [-12.746, 10.878, 11.884], [-13.3, 7.679, 11.884], [-13.854, 4.479, 11.884], [-14.408, 1.28, 11.884], [-15.886, 11.518, 11.884], [-16.44, 8.319, 11.884], [-17.733, 10.238, 9.444], [-15.701, 3.2, 9.444], [0.0, 0.0, 9.444], [-4.618, 10.878, 9.444], [-2.032, 7.039, 9.444], [-2.586, 3.839, 9.444], [-3.14, 0.64, 9.444], [-7.758, 11.518, 9.444], [-5.172, 7.679, 9.444], [-5.726, 4.479, 9.444], [-6.28, 1.28, 9.444], [-10.898, 12.158, 9.444], [-8.312, 8.319, 9.444], [-8.867, 5.119, 9.444], [-9.421, 1.92, 9.444], [-14.039, 12.798, 9.444], [-11.453, 8.958, 9.444], [-12.007, 5.759, 9.444], [-12.561, 2.56, 9.444], [-17.179, 13.438, 9.444], [-14.593, 9.598, 9.444], [-15.147, 6.399, 9.444], [-16.44, 8.319, 6.981], [-14.408, 1.28, 6.981], [-19.026, 12.158, 6.981], [-3.325, 8.958, 6.981], [-16.994, 5.119, 6.981], [-1.293, 1.92, 6.981], [-5.911, 12.798, 6.981], [-6.465, 9.598, 6.981], [-3.879, 5.759, 6.981], [-4.433, 2.56, 6.981], [-9.051, 13.438, 6.981], [-9.606, 10.238, 6.981], [-7.019, 6.399, 6.981], [-7.574, 3.2, 6.981], [-8.128, 0.0, 6.981], [-12.746, 10.878, 6.981], [-10.16, 7.039, 6.981], [-10.714, 3.839, 6.981], [-11.268, 0.64, 6.981], [-15.886, 11.518, 6.981], [-13.3, 7.679, 6.981], [-13.854, 4.479, 6.981]]}}, {"contact_thickness": "5 planes", "contact_strains": [0.021, -0.0114], "area_A2": 228.84, "weight": 0.5, "values": {"electron_barrier_eV": 0.486, "hole_barrier_eV": 1.637, "work_function_of_slab_underside_eV": 4.044, "vacuum_level_change_on_adding_sheet_eV": -0.046, "rigid_work_of_separation_J_per_m2": 0.319, "spacing_between_outer_planes_A": 3.438}, "largest_force_eV_per_A": 0.007, "structure_from_learned_potential": {"cell_A": [[-4.064, 14.078, 0.0], [-16.255, 0.0, 0.0], [0.0, 0.0, 32.31]], "symbols": ["Ga", "Ga", "Te", "Te", "Ga", "Ga", "Te", "Te", "Ga", "Ga", "Te", "Te", "Ga", "Ga", "Te", "Te", "Ga", "Ga", "Te", "Te", "Ga", "Ga", "Te", "Te", "Ga", "Ga", "Te", "Te", "Ga", "Ga", "Te", "Te", "Ga", "Ga", "Te", "Te", "Ga", "Ga", "Te", "Te", "Ga", "Ga", "Te", "Te", "Ga", "Ga", "Te", "Te", "Ga", "Ga", "Te", "Te", "Ga", "Ga", "Te", "Te", "Ga", "Ga", "Te", "Te", "Ga", "Ga", "Te", "Te", "In", "In", "In", "In", "In", "In", "In", "In", "In", "In", "In", "In", "In", "In", "In", "In", "In", "In", "In", "In", "In", "In", "In", "In", "In", "In", "In", "In", "In", "In", "In", "In", "In", "In", "In", "In", "In", "In", "In", "In", "In", "In", "In", "In", "In", "In", "In", "In", "In", "In", "In", "In", "In", "In", "In", "In", "In", "In", "In", "In", "In", "In", "In", "In", "In", "In", "In", "In", "In", "In", "In", "In", "In", "In", "In", "In", "In", "In", "In", "In", "In", "In", "In", "In", "In", "In", "In", "In", "In", "In", "In", "In", "In", "In", "In", "In", "In", "In", "In", "In", "In", "In", "In", "In", "In", "In", "In", "In", "In", "In"], "positions_A": [[-29.601, 7.662, 24.031], [-29.596, 7.664, 21.602], [-29.603, 10.005, 25.302], [-29.598, 10.007, 20.312], [-31.633, 11.182, 24.034], [-31.626, 11.184, 21.606], [-31.634, 13.524, 25.307], [-31.634, 13.527, 20.312], [-33.667, 14.696, 24.04], [-33.666, 14.693, 21.612], [-33.666, 17.044, 25.304], [-33.67, 17.043, 20.332], [-35.703, 18.214, 24.042], [-35.713, 18.207, 21.615], [-35.696, 20.564, 25.302], [-35.702, 20.56, 20.341], [-25.537, 7.659, 24.036], [-25.526, 7.66, 21.607], [-25.54, 10.002, 25.307], [-25.534, 10.0, 20.305], [-27.57, 11.176, 24.035], [-27.562, 11.174, 21.606], [-27.57, 13.522, 25.302], [-27.567, 13.52, 20.314], [-29.602, 14.694, 24.036], [-29.602, 14.693, 21.608], [-29.6, 17.042, 25.301], [-29.599, 17.039, 20.321], [-31.632, 18.216, 24.036], [-31.632, 18.216, 21.609], [-31.634, 20.564, 25.3], [-31.628, 20.562, 20.323], [-21.477, 7.655, 24.042], [-21.483, 7.644, 21.614], [-21.476, 10.002, 25.307], [-21.478, 9.993, 20.327], [-23.509, 11.175, 24.041], [-23.514, 11.166, 21.613], [-23.508, 13.522, 25.305], [-23.504, 13.513, 20.32], [-25.538, 14.695, 24.034], [-25.538, 14.691, 21.605], [-25.541, 17.04, 25.303], [-25.535, 17.034, 20.31], [-27.569, 18.216, 24.031], [-27.563, 18.216, 21.601], [-27.573, 20.558, 25.306], [-27.568, 20.557, 20.303], [-17.416, 7.656, 24.043], [-17.428, 7.648, 21.617], [-17.41, 10.006, 25.302], [-17.412, 10.0, 20.341], [-19.447, 11.178, 24.039], [-19.454, 11.172, 21.613], [-19.445, 13.524, 25.306], [-19.444, 13.52, 20.326], [-21.478, 14.698, 24.038], [-21.48, 14.693, 21.61], [-21.478, 17.041, 25.31], [-21.479, 17.036, 20.314], [-23.509, 18.215, 24.04], [-23.511, 18.206, 21.611], [-23.509, 20.559, 25.31], [-23.512, 20.553, 20.32], [-0.013, 0.005, 16.897], [-2.019, 7.035, 16.892], [-2.587, 3.839, 16.875], [-3.141, 0.664, 16.914], [-4.612, 10.888, 16.897], [-5.169, 7.677, 16.872], [-5.718, 4.498, 16.906], [-6.276, 1.279, 16.89], [-7.756, 11.518, 16.88], [-8.301, 8.317, 16.896], [-8.857, 5.116, 16.896], [-9.407, 1.893, 16.899], [-10.886, 12.138, 16.899], [-11.437, 8.954, 16.903], [-12.006, 5.743, 16.902], [-12.531, 2.541, 16.906], [-14.012, 12.784, 16.901], [-14.594, 9.586, 16.897], [-15.135, 6.39, 16.899], [-15.682, 3.189, 16.883], [-17.175, 13.427, 16.885], [-17.735, 10.237, 16.893], [-19.026, 12.158, 14.403], [-16.994, 5.119, 14.403], [-1.293, 1.92, 14.403], [-5.911, 12.798, 14.403], [-3.325, 8.958, 14.403], [-3.879, 5.759, 14.403], [-4.433, 2.56, 14.403], [-9.051, 13.438, 14.403], [-6.465, 9.598, 14.403], [-7.019, 6.399, 14.403], [-7.574, 3.199, 14.403], [-8.128, 0.0, 14.403], [-9.606, 10.238, 14.403], [-10.16, 7.039, 14.403], [-10.714, 3.839, 14.403], [-11.268, 0.64, 14.403], [-12.746, 10.878, 14.403], [-13.3, 7.679, 14.403], [-13.854, 4.479, 14.403], [-14.408, 1.28, 14.403], [-15.886, 11.518, 14.403], [-16.44, 8.319, 14.403], [-17.733, 10.238, 11.934], [-15.701, 3.2, 11.934], [0.0, 0.0, 11.934], [-4.618, 10.878, 11.934], [-2.032, 7.039, 11.934], [-2.586, 3.839, 11.934], [-3.14, 0.64, 11.934], [-7.758, 11.518, 11.934], [-5.172, 7.679, 11.934], [-5.726, 4.479, 11.934], [-6.28, 1.28, 11.934], [-10.898, 12.158, 11.934], [-8.312, 8.319, 11.934], [-8.867, 5.119, 11.934], [-9.421, 1.92, 11.934], [-14.039, 12.798, 11.934], [-11.453, 8.958, 11.934], [-12.007, 5.759, 11.934], [-12.561, 2.56, 11.934], [-17.179, 13.438, 11.934], [-14.593, 9.598, 11.934], [-15.147, 6.399, 11.934], [-16.44, 8.319, 9.469], [-14.408, 1.28, 9.469], [-19.026, 12.158, 9.469], [-3.325, 8.958, 9.469], [-16.994, 5.119, 9.469], [-1.293, 1.92, 9.469], [-5.911, 12.798, 9.469], [-6.465, 9.598, 9.469], [-3.879, 5.759, 9.469], [-4.433, 2.56, 9.469], [-9.051, 13.438, 9.469], [-9.606, 10.238, 9.469], [-7.019, 6.399, 9.469], [-7.574, 3.2, 9.469], [-8.128, 0.0, 9.469], [-12.746, 10.878, 9.469], [-10.16, 7.039, 9.469], [-10.714, 3.839, 9.469], [-11.268, 0.64, 9.469], [-15.886, 11.518, 9.469], [-13.3, 7.679, 9.469], [-13.854, 4.479, 9.469], [-15.147, 6.399, 7.0], [-17.179, 13.438, 7.0], [-17.733, 10.238, 7.0], [-2.032, 7.039, 7.0], [-15.701, 3.2, 7.0], [0.0, 0.0, 7.0], [-4.618, 10.878, 7.0], [-5.172, 7.679, 7.0], [-2.586, 3.839, 7.0], [-3.14, 0.64, 7.0], [-7.758, 11.518, 7.0], [-8.312, 8.319, 7.0], [-5.726, 4.479, 7.0], [-6.28, 1.28, 7.0], [-10.898, 12.158, 7.0], [-11.453, 8.958, 7.0], [-8.867, 5.119, 7.0], [-9.421, 1.92, 7.0], [-14.039, 12.798, 7.0], [-14.593, 9.598, 7.0], [-12.007, 5.759, 7.0], [-12.561, 2.56, 7.0]]}, "structure_after_dft": {"cell_A": [[-4.064, 14.078, 0.0], [-16.255, 0.0, 0.0], [0.0, 0.0, 32.31]], "symbols": ["Ga", "Ga", "Te", "Te", "Ga", "Ga", "Te", "Te", "Ga", "Ga", "Te", "Te", "Ga", "Ga", "Te", "Te", "Ga", "Ga", "Te", "Te", "Ga", "Ga", "Te", "Te", "Ga", "Ga", "Te", "Te", "Ga", "Ga", "Te", "Te", "Ga", "Ga", "Te", "Te", "Ga", "Ga", "Te", "Te", "Ga", "Ga", "Te", "Te", "Ga", "Ga", "Te", "Te", "Ga", "Ga", "Te", "Te", "Ga", "Ga", "Te", "Te", "Ga", "Ga", "Te", "Te", "Ga", "Ga", "Te", "Te", "In", "In", "In", "In", "In", "In", "In", "In", "In", "In", "In", "In", "In", "In", "In", "In", "In", "In", "In", "In", "In", "In", "In", "In", "In", "In", "In", "In", "In", "In", "In", "In", "In", "In", "In", "In", "In", "In", "In", "In", "In", "In", "In", "In", "In", "In", "In", "In", "In", "In", "In", "In", "In", "In", "In", "In", "In", "In", "In", "In", "In", "In", "In", "In", "In", "In", "In", "In", "In", "In", "In", "In", "In", "In", "In", "In", "In", "In", "In", "In", "In", "In", "In", "In", "In", "In", "In", "In", "In", "In", "In", "In", "In", "In", "In", "In", "In", "In", "In", "In", "In", "In", "In", "In", "In", "In", "In", "In", "In", "In"], "positions_A": [[-29.603, 7.665, 24.008], [-29.595, 7.672, 21.579], [-29.602, 10.009, 25.268], [-29.602, 10.011, 20.294], [-31.634, 11.184, 24.011], [-31.622, 11.188, 21.581], [-31.635, 13.527, 25.277], [-31.641, 13.529, 20.297], [-33.67, 14.697, 24.02], [-33.666, 14.69, 21.591], [-33.666, 17.045, 25.277], [-33.678, 17.043, 20.325], [-35.708, 18.21, 24.029], [-35.718, 18.196, 21.602], [-35.696, 20.564, 25.272], [-35.708, 20.556, 20.352], [-25.533, 7.659, 23.996], [-25.52, 7.664, 21.564], [-25.546, 9.998, 25.272], [-25.543, 10.004, 20.276], [-27.569, 11.178, 24.002], [-27.562, 11.179, 21.57], [-27.574, 13.522, 25.265], [-27.577, 13.527, 20.294], [-29.606, 14.696, 24.006], [-29.606, 14.696, 21.576], [-29.601, 17.046, 25.258], [-29.605, 17.048, 20.308], [-31.638, 18.218, 24.008], [-31.638, 18.222, 21.579], [-31.632, 20.567, 25.259], [-31.633, 20.568, 20.306], [-21.479, 7.646, 24.017], [-21.488, 7.633, 21.587], [-21.482, 9.993, 25.278], [-21.481, 9.986, 20.321], [-23.512, 11.165, 24.012], [-23.523, 11.158, 21.582], [-23.512, 13.514, 25.268], [-23.505, 13.507, 20.312], [-25.54, 14.689, 24.002], [-25.542, 14.69, 21.572], [-25.544, 17.034, 25.266], [-25.532, 17.032, 20.29], [-27.566, 18.214, 23.995], [-27.558, 18.22, 21.563], [-27.578, 20.553, 25.271], [-27.567, 20.558, 20.272], [-17.423, 7.65, 24.03], [-17.439, 7.639, 21.604], [-17.41, 10.005, 25.271], [-17.415, 9.994, 20.348], [-19.452, 11.172, 24.024], [-19.46, 11.167, 21.597], [-19.446, 13.52, 25.278], [-19.442, 13.51, 20.321], [-21.478, 14.691, 24.016], [-21.478, 14.686, 21.586], [-21.483, 17.033, 25.286], [-21.478, 17.028, 20.304], [-23.508, 18.207, 24.015], [-23.509, 18.197, 21.584], [-23.516, 20.55, 25.286], [-23.516, 20.545, 20.31], [-0.028, 0.028, 16.869], [-2.006, 7.055, 16.863], [-2.6, 3.865, 16.864], [-3.15, 0.686, 16.878], [-4.609, 10.914, 16.874], [-5.164, 7.692, 16.862], [-5.736, 4.512, 16.875], [-6.286, 1.283, 16.869], [-7.747, 11.524, 16.863], [-8.304, 8.317, 16.871], [-8.881, 5.116, 16.87], [-9.415, 1.877, 16.873], [-10.879, 12.125, 16.87], [-11.452, 8.94, 16.872], [-12.025, 5.725, 16.872], [-12.529, 2.527, 16.873], [-14.012, 12.764, 16.87], [-14.622, 9.578, 16.866], [-15.136, 6.387, 16.884], [-15.684, 3.2, 16.863], [-17.19, 13.428, 16.865], [-17.75, 10.251, 16.883], [-19.026, 12.158, 14.395], [-16.994, 5.119, 14.395], [-1.293, 1.92, 14.395], [-5.911, 12.798, 14.395], [-3.325, 8.958, 14.395], [-3.879, 5.759, 14.395], [-4.433, 2.56, 14.395], [-9.051, 13.438, 14.395], [-6.465, 9.598, 14.395], [-7.019, 6.399, 14.395], [-7.574, 3.199, 14.395], [-8.128, 0.0, 14.395], [-9.606, 10.238, 14.395], [-10.16, 7.039, 14.395], [-10.714, 3.839, 14.395], [-11.268, 0.64, 14.395], [-12.746, 10.878, 14.395], [-13.3, 7.679, 14.395], [-13.854, 4.479, 14.395], [-14.408, 1.28, 14.395], [-15.886, 11.518, 14.395], [-16.44, 8.319, 14.395], [-17.733, 10.238, 11.937], [-15.701, 3.2, 11.937], [0.0, 0.0, 11.937], [-4.618, 10.878, 11.937], [-2.032, 7.039, 11.937], [-2.586, 3.839, 11.937], [-3.14, 0.64, 11.937], [-7.758, 11.518, 11.937], [-5.172, 7.679, 11.937], [-5.726, 4.479, 11.937], [-6.28, 1.28, 11.937], [-10.898, 12.158, 11.937], [-8.312, 8.319, 11.937], [-8.867, 5.119, 11.937], [-9.421, 1.92, 11.937], [-14.039, 12.798, 11.937], [-11.453, 8.958, 11.937], [-12.007, 5.759, 11.937], [-12.561, 2.56, 11.937], [-17.179, 13.438, 11.937], [-14.593, 9.598, 11.937], [-15.147, 6.399, 11.937], [-16.44, 8.319, 9.507], [-14.408, 1.28, 9.507], [-19.026, 12.158, 9.507], [-3.325, 8.958, 9.507], [-16.994, 5.119, 9.507], [-1.293, 1.92, 9.507], [-5.911, 12.798, 9.507], [-6.465, 9.598, 9.507], [-3.879, 5.759, 9.507], [-4.433, 2.56, 9.507], [-9.051, 13.438, 9.507], [-9.606, 10.238, 9.507], [-7.019, 6.399, 9.507], [-7.574, 3.2, 9.507], [-8.128, 0.0, 9.507], [-12.746, 10.878, 9.507], [-10.16, 7.039, 9.507], [-10.714, 3.839, 9.507], [-11.268, 0.64, 9.507], [-15.886, 11.518, 9.507], [-13.3, 7.679, 9.507], [-13.854, 4.479, 9.507], [-15.147, 6.399, 7.064], [-17.179, 13.438, 7.064], [-17.733, 10.238, 7.064], [-2.032, 7.039, 7.064], [-15.701, 3.2, 7.064], [0.0, 0.0, 7.064], [-4.618, 10.878, 7.064], [-5.172, 7.679, 7.064], [-2.586, 3.839, 7.064], [-3.14, 0.64, 7.064], [-7.758, 11.518, 7.064], [-8.312, 8.319, 7.064], [-5.726, 4.479, 7.064], [-6.28, 1.28, 7.064], [-10.898, 12.158, 7.064], [-11.453, 8.958, 7.064], [-8.867, 5.119, 7.064], [-9.421, 1.92, 7.064], [-14.039, 12.798, 7.064], [-14.593, 9.598, 7.064], [-12.007, 5.759, 7.064], [-12.561, 2.56, 7.064]]}}], "run_times": ["starting structure from the learned potential PET-MAD, 2 runs (152 to 174 atoms): 36 to 47 s each on 16 vCPUs (AMD EPYC).", "r²SCAN+rVV10 relaxation in our DFT code, 2 runs (152 to 174 atoms): 1,384 to 1,544 s each on 60 vCPUs (AMD EPYC).", "r²SCAN+rVV10 single point in our DFT code, 2 runs (152 to 174 atoms): 296 to 351 s each on 60 vCPUs (AMD EPYC, Intel Xeon).", "r²SCAN+rVV10 single points on the whole and its two parts in our DFT code, 2 runs (152 to 174 atoms): 602 to 720 s each on 60 vCPUs (Intel Xeon)."]}